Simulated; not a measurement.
{"formula": "InPuBr4", "space_group": "C2/c", "property": "electric field gradients and quadrupole couplings", "method": {"name": "r²SCAN+U (U = 1 eV on Pu)", "program": "dft", "known_error": "In our tests on 74 crystals, none a known magnet or with a U, 83 quadrupole couplings lay typically 10% from the measured ones, but small ones can be far off, and in four salts with nearly degenerate d orbitals Fe's Mössbauer splittings were mostly 1.6 to 3 times too large."}, "notes": ["The gradients are for atoms at rest. Vzz is the tensor's principal value of largest size. A coupling is the size of eQVzz/h, for the isotope's tabulated quadrupole moment Q (Stone, IAEA, INDC(NDS)-0833, 2021). A site's number counts its element's sites in the structure's order.", "Spin–orbit coupling is left out, which can move the gradients at and beside In and Pu. In our tests it moved some heavy elements' by next to nothing, and Bi's in Bi₂Se₃ by over half.", "The gradients are those of the magnetic state, whose order, uneven filling of the orbitals or slight distortion can give a site a gradient or an asymmetry that the structure's symmetry forbids. Where it makes a site's atoms differ, the largest is given. An NQR line leaves out the hyperfine field of that order, which would split it.", "The remaining notes are on the crystal's structure and ground state.", "r²SCAN+U can choose the wrong magnetic order, or give one to a crystal that really has none."], "caution": "Some of these results are doubtful; see the notes after them.", "values": {"sites": {"In": {"Vzz_1e21_V_per_m2": -1.96, "asymmetry": 0.35, "isotope": "115In", "quadrupole_coupling_size_MHz": 36.5, "highest_NQR_line_MHz": 6.03}, "Pu": {"Vzz_1e21_V_per_m2": null}, "Br1": {"Vzz_1e21_V_per_m2": -9.26, "asymmetry": 0.92, "Vzz_axis": "at 82° to its shortest bond (to Pu)", "isotope": "79Br", "quadrupole_coupling_size_MHz": 69.1, "highest_NQR_line_MHz": 39.2}, "Br2": {"Vzz_1e21_V_per_m2": -9.07, "asymmetry": 0.25, "Vzz_axis": "at 90° to its shortest bond (to Pu)", "isotope": "79Br", "quadrupole_coupling_size_MHz": 67.7, "highest_NQR_line_MHz": 34.2}}}, "structure": {"cell": {"a": 9.932, "b": 15.458, "c": 7.278, "beta": 126.25}, "sites": [["In", "4e", 0, 0.1504, 0.25], ["Pu", "4e", 0, 0.5863, 0.25], ["Br", "8f", 0.1603, 0.2839, 0.6702], ["Br", "8f", 0.2187, 0.463, 0.2301]], "relaxed_in": "r²SCAN+U (U = 1 eV on Pu)", "starting_structure": "a calculated one from the Alexandria database"}, "ground_state": {"method": "r²SCAN+U", "program": "dft", "energy_above_hull_meV_per_atom": 17, "magnetic_order": "ferromagnetic", "kind_of_order_is_decided_in_this_method": false}, "notes_on_the_results": {"notes": ["In 10²¹ V/m², Vzz comes out as +17.4 (asymmetry 0.26) at Pu. That isn't given as a value, since the f shell may be partly filled, and this calculation can't be relied on for which of its orbitals are filled.", "By Löwdin's projections, Br1's p orbital along the axis of Vzz holds 1.85 electrons, and the two across it 1.75 each on average; Br2's p orbital along the axis of Vzz holds 1.83 electrons, and the two across it 1.75 each on average. These counts move charge from anions to cations, so they compare only between sites with like neighbours, and to about 0.03 electron. In our tests an imbalance of under 0.2 electron followed the gradient poorly.", "Where the asymmetry is near 1, Vzz's sign and axis say little.", "The remaining notes are on the crystal's structure and ground state.", "The ground state's moments on plutonium are the spins alone, without the orbital moments that spin–orbit coupling brings. The real moments on plutonium, and their order, may be quite different, or they may vanish.", "The magnetic order is undecided, since the lowest states are too close to rank with confidence.", "The gap depends on the order: in r²SCAN+U and on the same k-points, another state, with opposed spins and no net moment, has a gap that is 0.15 eV wider.", "The electrons with a U may settle in several states, and this is the lowest that a search found in this cell."]}, "run_times": {"this_property": ["r²SCAN+U single point with electric field gradients (12 atoms, 90 k-points, spin-polarised): 64 s on 16 vCPUs (Intel Xeon).", "r²SCAN+U single point (12 atoms, 90 k-points, spin-polarised): 65 s on 16 vCPUs (Intel Xeon).", "Together these used 34 vCPU-minutes."]}}